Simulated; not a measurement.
{"formula": "Au4In", "space_group": "C2/m", "property": "plasma frequency and Fermi velocity", "method": {"name": "r²SCAN", "program": "The DFT code and BoltzTraP2 26.3.1", "known_error": "In our tests on 28 metals, its plasma frequencies missed the measured ones by 13% in the median and were mostly too high, most of all in the magnets Fe and FeSn, at 1.7 and 2.6 times the measured."}, "notes": ["BoltzTraP2 interpolated the bands from 4152 irreducible k-points. The sums over the Fermi surface are at 300 K, without spin–orbit coupling. The plasma frequency is Drude's, unscreened. All electrons are taken to have one mean free path λ, which isn't calculated. Correlations that make electrons heavier are left out.", "The remaining notes are on the crystal's structure and ground state.", "The crystal's structure is within 0.1 Å of space group I4/m."], "structure": {"cell": {"a": 9.349, "b": 4.163, "c": 6.594, "beta": 134.84}, "sites": [["Au", "4i", 0.1979, 0, 0.802], ["Au", "4i", 0.396, 0, 0.594], ["In", "2a", 0, 0, 0]], "relaxed_in": "r²SCAN", "starting_structure": "a calculated one from the Alexandria database"}, "values": {"plasma_frequency_eV": 8.24, "rms_fermi_velocity_1e5_m_per_s": 12.9, "resistivity_times_mean_free_path_1e-16_ohm_m2": 9.66, "lowest_plasma_frequency_eV": 8.19, "highest_plasma_frequency_eV": 8.29, "resistivity_times_mean_free_path_along_best_axis_1e-16_ohm_m2": 9.59, "resistivity_times_mean_free_path_along_worst_axis_1e-16_ohm_m2": 9.75}, "ground_state": {"method": "r²SCAN", "program": "dft", "energy_above_hull_meV_per_atom": 2, "magnetic_order": "none"}, "notes_on_the_results": {"notes": ["The plasma frequency is 8.29 eV along b, 8.24 at 17° from c and 8.19 at 17° from the normal to the bc plane, with a root mean square of 8.24. On their own k-mesh, these sums have 0.28 states per eV and atom at the Fermi level.", "The resistivity times λ is 9.59 × 10⁻¹⁶ Ω m² along b, 9.63 at 15° from c and 9.75 at 15° from the normal to the bc plane, with a harmonic mean of 9.66.", "The remaining notes are on the crystal's structure and ground state.", "The crystal's relaxation began in space group P-1 with 5 atoms in the primitive cell, and ended within 0.03 Å of the higher symmetry of space group C2/m."]}, "run_times": {"this_property": ["r²SCAN single point with band energies, 7 runs (5 atoms, 560 k-points): from 11 s (bands at 446 k-points) to 19 s (bands at 1,384 k-points) on 16 vCPUs (AMD EPYC), summing to 1.7 min.", "BoltzTraP2, band interpolation and Boltzmann transport, 2 runs (5 atoms, 4 bands): 8 s (446 irreducible k-points) and 12 s (1,353 irreducible k-points) on 4 vCPUs (AMD EPYC).", "BoltzTraP2, band interpolation and Boltzmann transport (5 atoms, 4 bands, 4,152 irreducible k-points): 2.6 min on 32 vCPUs (AMD EPYC).", "Together these used 1.9 vCPU-hours."]}}